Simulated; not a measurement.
{"formula": "Zr2TiC3", "space_group": "P-3m1", "property": "electric field gradients and quadrupole couplings", "method": {"name": "r²SCAN", "program": "dft", "known_error": "In our tests on 74 crystals, 83 quadrupole couplings of various elements lay typically 10% from the measured ones, and within 25% four times in five, though small ones can be far off."}, "notes": ["The gradients are for atoms at rest. Vzz is the tensor's principal value of largest size. A coupling is the size of eQVzz/h, for the isotope's tabulated quadrupole moment Q (Stone, IAEA, INDC(NDS)-0833, 2021). A site's number counts its element's sites in the structure's order."], "caution": "Some of these results are doubtful; see the notes after them.", "values": {"sites": {"Zr": {"Vzz_1e21_V_per_m2": 0.41, "asymmetry": 0.0, "isotope": "91Zr", "quadrupole_coupling_size_MHz": 1.72, "highest_NQR_line_MHz": 0.517}, "Ti": {"Vzz_1e21_V_per_m2": -0.39, "asymmetry": 0.0, "Vzz_axis": "along c", "isotope": "49Ti", "quadrupole_coupling_size_MHz": 2.32, "highest_NQR_line_MHz": 0.497}, "C1": {"Vzz_1e21_V_per_m2": 0.04}, "C2": {"Vzz_1e21_V_per_m2": 0.09, "asymmetry": 0.0}}}, "structure": {"cell": {"a": 3.253, "c": 7.93}, "sites": [["Zr", "2d", "1/3", "2/3", 0.3263], ["Ti", "1a", 0, 0, 0], ["C", "1b", 0, 0, 0.5], ["C", "2d", "1/3", "2/3", 0.8467]], "relaxed_in": "r²SCAN", "starting_structure": "a calculated one from the Open Quantum Materials Database"}, "ground_state": {"method": "r²SCAN", "program": "dft", "energy_above_hull_meV_per_atom": 56, "magnetic_order": "none"}, "notes_on_the_results": {"notes": ["At Zr, C1 and C2, a coarser mesh of k-points may change the gradient by up to a quarter, or by 0.04 × 10²¹ V/m² where it is small.", "At C1 the asymmetry comes out as 0.00. Only Vzz is given as a value, and it shows only that the gradient is near zero, since in a metal so small a one may be mostly the k-mesh's noise."]}, "run_times": {"this_property": ["r²SCAN single point with electric field gradients (6 atoms, 6,561 k-points): 8 s on 16 vCPUs (AMD EPYC).", "r²SCAN single point with electric field gradients (6 atoms, 3,087 k-points): 18 s on 4 vCPUs (AMD EPYC).", "Together these used 3.3 vCPU-minutes."]}}